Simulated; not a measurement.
{"formula": "Ca", "space_group": "Fm-3m", "property": "the elastic constants, and the bulk, shear and Young's moduli", "method": {"name": "small strains, starting from the crystal as relaxed in r²SCAN+D3", "program": "our DFT code", "run_in": "r²SCAN+D3", "as_run": ["Our DFT code strained the relaxed crystal, in r²SCAN+D3."], "in_general": "The cell is strained slightly along each independent direction, its atoms are relaxed, and the elastic constants are read from the stresses, in the ground state's own method and magnetic order. The moduli are Hill's means for a dense polycrystal at 0 K. They say how a perfect crystal gives at first, and nothing of when it yields or breaks. Our DFT code, VASP or ABINIT gives the forces and stresses, and our own scripts fit the constants to them. Outside our DFT code they also relax the atoms, and they correct VASP's stress for its cutoff."}, "notes": ["Our DFT code strained the relaxed crystal, in r²SCAN+D3."], "caution": "Some of these results are doubtful; see the notes after them.", "structure": {"cell": {"a": 5.526}, "sites": [["Ca", "4a", 0, 0, 0]], "relaxed_in": "r²SCAN+D3", "starting_structure": "a measured one from the Crystallography Open Database"}, "values": {"bulk_modulus_in_GPa": 18, "shear_modulus_in_GPa": 9, "Young's_modulus_in_GPa": 23}, "notes_on_the_results": {"notes": ["Elastic constants in GPa (atoms relaxed under strains of about 2%): C₁₁ = 23.0, C₁₂ = 15.7, C₄₄ = 16.6.", "A polycrystal, by Hill's mean: bulk modulus 18.1 GPa, shear modulus 9.1 GPa, Young's modulus 23.4 GPa, Poisson's ratio 0.28. The crystal is so anisotropic that the mean is only a rough guide, since Reuss's and Voigt's bounds put the shear modulus between 6.8 and 11.4 GPa."]}, "run_times": {"this_calculation": ["Our DFT code, r²SCAN+D3 relaxation in a fixed cell for the elastic constants, 2 runs (1 atom, 21×21×21 k-mesh, 1 step): 7 s each on 16 vCPUs (Intel Xeon)."]}}